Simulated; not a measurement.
{"material": "amorphous AlNdO₃ on 4H-SiC", "family": "amorphous insulators on GaN and silicon carbide", "design": {"channel": "4H-SiC", "host": "Al", "guest": "Nd", "share": 0.5, "nitrogen": 0}, "what": "one periodic stack of amorphous AlNdO₃ and 4H-SiC(0001), with two interfaces", "formula": "Al20Nd20C120H24O72Si120", "method": "Quenched from the melt with the learned potential PET-MAD, and partly relaxed in r²SCAN (our DFT code) with the channel's inner planes held. The barriers use this stack's line-up, HSE06 edges for the channel, and dielectric-dependent PBE0 edges for the vibrating glass. The channel is two mirrored halves, whose backs are capped with hydrogen and face each other across a gap.", "check_against_measurements": {"summary": "Barriers for holes were compared with 18 photoemission values from three groups, mostly of simple oxides on GaN. A change of insulator within one group's values was 0.63 eV off, against 1.03 eV for predicting no change, but among the metal oxides alone it was hardly better than predicting no change. Barriers for electrons failed the same check (1.6 eV off, no better than no change), and oxynitrides, the interface's own dipole and the other properties are unchecked.", "properties": {"barrier for holes": {"bar": "missed, with an error in a change of 0.63 eV, where 0.5 was allowed and predicting no change gives 1.03", "least_change_taken_as_resolved": "0.65 eV"}}, "failed": {"barrier for electrons": "an error in a change of 1.63 eV, against a bar of 0.50 and 1.60 for predicting no change"}}, "known_limit": "Against 12 measured cases on GaN and SiC, ten of this method's conduction edges were within about 0.8 eV, as often high as low. MgO's was about 3 eV too low, and that of an oxide of Al and Ti 1.5 eV too high. So a change in the barrier for electrons between insulators was no better than predicting none. Where our DFT code holds a lanthanide's 4f shell in the core, it uses pslibrary's PAW files with an added f projector. That projector was set by agreement with VASP, so a repeat in VASP isn't wholly independent.", "caveats": ["The learned potential treated Nd as La. DFT has Nd with its 4f shell in the core, so the edges leave out any 4f levels.", "By our own rule, a cell is partly crystallised if its cations' strongest Bragg peak is over half a perfect crystal's. Glassy ones have 0.15 to 0.4 of it, and some lie between.", "The hybrid's gaps of these glasses can miss those of real films by about 2 eV either way. Silica's is 9.9 eV against a measured 8.9 (Afanas'ev and Stesmans, 2000), and MgO's barriers on GaN are 2.3 eV for holes and 0.1 for electrons, against a measured 1.2 and 2.8 (Supardan and colleagues, 2019)."], "against_photoemission": "This very pair wasn't compared. In the check's Al₂O₃ on 4H-SiC, the insulator's conduction edge over the channel's valence edge is 0.82 eV below one group's measured value, and the barrier for holes is 0.71 eV above one group's measured value. In the check's Al₂Hf₂O₇ on 4H-SiC, the insulator's conduction edge over the channel's valence edge is 0.24 eV below one group's measured value, and the barrier for holes is 1.01 eV above one group's measured value. This design may miss by another amount.", "quench_ps": 14.1, "partly_crystallised": false, "strongest_bragg_peak_of_the_cations": 0.182, "barriers_ev": {"electrons": 0.916, "holes": 2.032}, "r2scan_gap_at_one_k_point_ev": 1.474, "largest_force_left_ev_angstrom": 0.032, "structure_from_learned_potential": {"lattice_angstrom": [[9.228, 5.328, 0.0], [-9.228, 5.328, 0.0], [0.0, 0.0, 45.978]], "sites_fractional": [["Si", 0.0017, 0.5058, 0.5943], ["Si", 0.1655, 0.8388, 0.5961], ["Si", 0.997, 0.0027, 0.5961], ["Si", 0.1643, 0.3361, 0.5973], ["Si", 0.3319, 0.6681, 0.5937], ["Si", 0.3332, 0.1697, 0.599], ["Si", 0.5, 0.5033, 0.5972], ["Si", 0.6616, 0.8352, 0.5951], ["Si", 0.4925, 0.9957, 0.5962], ["Si", 0.6686, 0.3394, 0.597], ["Si", 0.8308, 0.6749, 0.596], ["Si", 0.8306, 0.1689, 0.5956], ["C", 0.1668, 0.672, 0.5816], ["C", 0.3315, 0.0038, 0.5825], ["C", 0.1658, 0.1697, 0.5838], ["C", 0.3311, 0.4998, 0.5827], ["C", 0.4972, 0.834, 0.5812], ["C", 0.4995, 0.3356, 0.5834], ["C", 0.6641, 0.6692, 0.5818], ["C", 0.831, 0.0025, 0.582], ["C", 0.6624, 0.1671, 0.5831], ["C", 0.8341, 0.5072, 0.5826], ["C", 0.9986, 0.8373, 0.582], ["C", 0.9988, 0.336, 0.5818], ["Si", 0.1672, 0.6678, 0.5408], ["Si", 0.3331, 0.0013, 0.5417], ["Si", 0.1668, 0.1672, 0.5421], ["Si", 0.3329, 0.4997, 0.5414], ["Si", 0.4994, 0.8332, 0.5407], ["Si", 0.4996, 0.3332, 0.5421], ["Si", 0.6662, 0.6667, 0.5412], ["Si", 0.8332, 0.0005, 0.5412], ["Si", 0.6655, 0.1666, 0.5418], ["Si", 0.8331, 0.5014, 0.5414], ["Si", 0.9998, 0.834, 0.5413], ["Si", 0.9999, 0.3334, 0.5411], ["C", 0.1667, 0.5, 0.5277], ["C", 0.3333, 0.8333, 0.5277], ["C", 0.1667, 1.0, 0.5277], ["C", 0.3333, 0.3333, 0.5277], ["C", 0.5, 0.6667, 0.5277], ["C", 0.5, 0.1667, 0.5277], ["C", 0.6667, 0.5, 0.5277], ["C", 0.8333, 0.8333, 0.5277], ["C", 0.6667, 1.0, 0.5277], ["C", 0.8333, 0.3333, 0.5277], ["C", 0.0, 0.6667, 0.5277], ["C", 0.0, 0.1667, 0.5277], ["Si", 0.1667, 0.5, 0.4865], ["Si", 0.3333, 0.8333, 0.4865], ["Si", 0.1667, 1.0, 0.4865], ["Si", 0.3333, 0.3333, 0.4865], ["Si", 0.5, 0.6667, 0.4865], ["Si", 0.5, 0.1667, 0.4865], ["Si", 0.6667, 0.5, 0.4865], ["Si", 0.8333, 0.8333, 0.4865], ["Si", 0.6667, 1.0, 0.4865], ["Si", 0.8333, 0.3333, 0.4865], ["Si", 0.0, 0.6667, 0.4865], ["Si", 0.0, 0.1667, 0.4865], ["C", 0.1667, 0.6667, 0.4728], ["C", 0.3333, 0.0, 0.4728], ["C", 0.1667, 0.1667, 0.4728], ["C", 0.3333, 0.5, 0.4728], ["C", 0.5, 0.8333, 0.4728], ["C", 0.5, 0.3333, 0.4728], ["C", 0.6667, 0.6667, 0.4728], ["C", 0.8333, 0.0, 0.4728], ["C", 0.6667, 0.1667, 0.4728], ["C", 0.8333, 0.5, 0.4728], ["C", 0.0, 0.8333, 0.4728], ["C", 0.0, 0.3333, 0.4728], ["Si", 0.1667, 0.6667, 0.4317], ["Si", 0.3333, 0.0, 0.4317], ["Si", 0.1667, 0.1667, 0.4317], ["Si", 0.3333, 0.5, 0.4317], ["Si", 0.5, 0.8333, 0.4317], ["Si", 0.5, 0.3333, 0.4317], ["Si", 0.6667, 0.6667, 0.4317], ["Si", 0.8333, 0.0, 0.4317], ["Si", 0.6667, 0.1667, 0.4317], ["Si", 0.8333, 0.5, 0.4317], ["Si", 0.0, 0.8333, 0.4317], ["Si", 0.0, 0.3333, 0.4317], ["C", 1.0, 0.5, 0.4182], ["C", 0.1667, 0.8333, 0.4182], ["C", 0.0, 0.0, 0.4182], ["C", 0.1667, 0.3333, 0.4182], ["C", 0.3333, 0.6667, 0.4182], ["C", 0.3333, 0.1667, 0.4182], ["C", 0.5, 0.5, 0.4182], ["C", 0.6667, 0.8333, 0.4182], ["C", 0.5, 1.0, 0.4182], ["C", 0.6667, 0.3333, 0.4182], ["C", 0.8333, 0.6667, 0.4182], ["C", 0.8333, 0.1667, 0.4182], ["Si", 1.0, 0.5, 0.377], ["Si", 0.1667, 0.8333, 0.377], ["Si", 0.0, 0.0, 0.377], ["Si", 0.1667, 0.3333, 0.377], ["Si", 0.3333, 0.6667, 0.377], ["Si", 0.3333, 0.1667, 0.377], ["Si", 0.5, 0.5, 0.377], ["Si", 0.6667, 0.8333, 0.377], ["Si", 0.5, 1.0, 0.377], ["Si", 0.6667, 0.3333, 0.377], ["Si", 0.8333, 0.6667, 0.377], ["Si", 0.8333, 0.1667, 0.377], ["C", 0.1667, 0.6667, 0.3633], ["C", 0.3333, 0.0, 0.3633], ["C", 0.1667, 0.1667, 0.3633], ["C", 0.3333, 0.5, 0.3633], ["C", 0.5, 0.8333, 0.3633], ["C", 0.5, 0.3333, 0.3633], ["C", 0.6667, 0.6667, 0.3633], ["C", 0.8333, 0.0, 0.3633], ["C", 0.6667, 0.1667, 0.3633], ["C", 0.8333, 0.5, 0.3633], ["C", 0.0, 0.8333, 0.3633], ["C", 0.0, 0.3333, 0.3633], ["H", 0.1667, 0.6667, 0.34], ["H", 0.3333, 0.0, 0.34], ["H", 0.1667, 0.1667, 0.34], ["H", 0.3333, 0.5, 0.34], ["H", 0.5, 0.8333, 0.34], ["H", 0.5, 0.3333, 0.34], ["H", 0.6667, 0.6667, 0.34], ["H", 0.8333, 0.0, 0.34], ["H", 0.6667, 0.1667, 0.34], ["H", 0.8333, 0.5, 0.34], ["H", 0.0, 0.8333, 0.34], ["H", 0.0, 0.3333, 0.34], ["Si", 0.9985, 0.4923, 0.0009], ["Si", 0.1676, 0.8346, 0.9994], ["Si", 0.9994, 0.001, 0.9998], ["Si", 0.1721, 0.335, 1.0], ["Si", 0.3303, 0.6638, 0.9993], ["Si", 0.3376, 0.1655, 0.999], ["Si", 0.4981, 0.5025, 0.9992], ["Si", 0.6677, 0.8336, 0.9996], ["Si", 0.494, 0.9947, 0.999], ["Si", 0.6694, 0.3301, 0.0004], ["Si", 0.8365, 0.6646, 0.9983], ["Si", 0.8255, 0.1586, 0.0037], ["C", 0.164, 0.6648, 0.0129], ["C", 0.3325, 0.9992, 0.0137], ["C", 0.17, 0.1658, 0.0125], ["C", 0.3337, 0.501, 0.0145], ["C", 0.4989, 0.8312, 0.0127], ["C", 0.5019, 0.3345, 0.0121], ["C", 0.6688, 0.6662, 0.0123], ["C", 0.8328, 0.9963, 0.0149], ["C", 0.6602, 0.1619, 0.0148], ["C", 0.8338, 0.4977, 0.0135], ["C", 0.0, 0.8334, 0.0126], ["C", 0.9996, 0.3271, 0.014], ["Si", 0.1663, 0.6665, 0.0545], ["Si", 0.3332, 0.0001, 0.0547], ["Si", 0.1675, 0.1664, 0.0544], ["Si", 0.3336, 0.5005, 0.055], ["Si", 0.4998, 0.8329, 0.0543], ["Si", 0.5002, 0.3335, 0.0543], ["Si", 0.6671, 0.6666, 0.0541], ["Si", 0.8332, 0.9988, 0.0554], ["Si", 0.6647, 0.1656, 0.0554], ["Si", 0.8333, 0.4999, 0.0547], ["Si", 0.9998, 0.8333, 0.0543], ["Si", 0.0005, 0.3326, 0.0551], ["C", 0.1667, 0.5, 0.0683], ["C", 0.3333, 0.8333, 0.0683], ["C", 0.1667, 1.0, 0.0683], ["C", 0.3333, 0.3333, 0.0683], ["C", 0.5, 0.6667, 0.0683], ["C", 0.5, 0.1667, 0.0683], ["C", 0.6667, 0.5, 0.0683], ["C", 0.8333, 0.8333, 0.0683], ["C", 0.6667, 1.0, 0.0683], ["C", 0.8333, 0.3333, 0.0683], ["C", 0.0, 0.6667, 0.0683], ["C", 0.0, 0.1667, 0.0683], ["Si", 0.1667, 0.5, 0.1095], ["Si", 0.3333, 0.8333, 0.1095], ["Si", 0.1667, 1.0, 0.1095], ["Si", 0.3333, 0.3333, 0.1095], ["Si", 0.5, 0.6667, 0.1095], ["Si", 0.5, 0.1667, 0.1095], ["Si", 0.6667, 0.5, 0.1095], ["Si", 0.8333, 0.8333, 0.1095], ["Si", 0.6667, 1.0, 0.1095], ["Si", 0.8333, 0.3333, 0.1095], ["Si", 0.0, 0.6667, 0.1095], ["Si", 0.0, 0.1667, 0.1095], ["C", 0.1667, 0.6667, 0.1232], ["C", 0.3333, 0.0, 0.1232], ["C", 0.1667, 0.1667, 0.1232], ["C", 0.3333, 0.5, 0.1232], ["C", 0.5, 0.8333, 0.1232], ["C", 0.5, 0.3333, 0.1232], ["C", 0.6667, 0.6667, 0.1232], ["C", 0.8333, 0.0, 0.1232], ["C", 0.6667, 0.1667, 0.1232], ["C", 0.8333, 0.5, 0.1232], ["C", 0.0, 0.8333, 0.1232], ["C", 0.0, 0.3333, 0.1232], ["Si", 0.1667, 0.6667, 0.1643], ["Si", 0.3333, 0.0, 0.1643], ["Si", 0.1667, 0.1667, 0.1643], ["Si", 0.3333, 0.5, 0.1643], ["Si", 0.5, 0.8333, 0.1643], ["Si", 0.5, 0.3333, 0.1643], ["Si", 0.6667, 0.6667, 0.1643], ["Si", 0.8333, 0.0, 0.1643], ["Si", 0.6667, 0.1667, 0.1643], ["Si", 0.8333, 0.5, 0.1643], ["Si", 0.0, 0.8333, 0.1643], ["Si", 0.0, 0.3333, 0.1643], ["C", 1.0, 0.5, 0.1779], ["C", 0.1667, 0.8333, 0.1779], ["C", 0.0, 0.0, 0.1779], ["C", 0.1667, 0.3333, 0.1779], ["C", 0.3333, 0.6667, 0.1779], ["C", 0.3333, 0.1667, 0.1779], ["C", 0.5, 0.5, 0.1779], ["C", 0.6667, 0.8333, 0.1779], ["C", 0.5, 1.0, 0.1779], ["C", 0.6667, 0.3333, 0.1779], ["C", 0.8333, 0.6667, 0.1779], ["C", 0.8333, 0.1667, 0.1779], ["Si", 1.0, 0.5, 0.219], ["Si", 0.1667, 0.8333, 0.219], ["Si", 0.0, 0.0, 0.219], ["Si", 0.1667, 0.3333, 0.219], ["Si", 0.3333, 0.6667, 0.219], ["Si", 0.3333, 0.1667, 0.219], ["Si", 0.5, 0.5, 0.219], ["Si", 0.6667, 0.8333, 0.219], ["Si", 0.5, 1.0, 0.219], ["Si", 0.6667, 0.3333, 0.219], ["Si", 0.8333, 0.6667, 0.219], ["Si", 0.8333, 0.1667, 0.219], ["C", 0.1667, 0.6667, 0.2328], ["C", 0.3333, 0.0, 0.2328], ["C", 0.1667, 0.1667, 0.2328], ["C", 0.3333, 0.5, 0.2328], ["C", 0.5, 0.8333, 0.2328], ["C", 0.5, 0.3333, 0.2328], ["C", 0.6667, 0.6667, 0.2328], ["C", 0.8333, 0.0, 0.2328], ["C", 0.6667, 0.1667, 0.2328], ["C", 0.8333, 0.5, 0.2328], ["C", 0.0, 0.8333, 0.2328], ["C", 0.0, 0.3333, 0.2328], ["H", 0.1667, 0.6667, 0.256], ["H", 0.3333, 0.0, 0.256], ["H", 0.1667, 0.1667, 0.256], ["H", 0.3333, 0.5, 0.256], ["H", 0.5, 0.8333, 0.256], ["H", 0.5, 0.3333, 0.256], ["H", 0.6667, 0.6667, 0.256], ["H", 0.8333, 0.0, 0.256], ["H", 0.6667, 0.1667, 0.256], ["H", 0.8333, 0.5, 0.256], ["H", 0.0, 0.8333, 0.256], ["H", 0.0, 0.3333, 0.256], ["O", 0.8413, 0.1849, 0.6311], ["O", 0.2685, 0.0136, 0.7846], ["O", 0.7388, 0.7256, 0.8211], ["O", 0.0137, 0.5062, 0.6299], ["O", 0.8558, 0.3902, 0.9147], ["O", 0.1971, 0.3518, 0.9649], ["Nd", 0.4242, 0.4437, 0.6779], ["Al", 0.5268, 0.2526, 0.9411], ["O", 0.2812, 0.2316, 0.7025], ["O", 0.5311, 0.5146, 0.8629], ["O", 0.9378, 0.3751, 0.6782], ["O", 0.8479, 0.6602, 0.9628], ["Al", 0.8613, 0.3019, 0.9461], ["O", 0.7134, 0.9182, 0.7428], ["O", 0.3206, 0.6536, 0.9638], ["O", 0.608, 0.5742, 0.7194], ["O", 0.4841, 0.1123, 0.9154], ["Al", 0.8427, 0.016, 0.946], ["O", 0.8081, 0.2019, 0.7686], ["Nd", 0.8347, 0.9327, 0.8615], ["Nd", 0.0428, 0.6504, 0.9289], ["O", 0.8146, 0.1333, 0.8549], ["O", 0.4989, 0.5095, 0.6319], ["Al", 0.522, 0.8526, 0.8289], ["Nd", 0.9839, 0.3233, 0.8835], ["Al", 0.6691, 0.0194, 0.767], ["O", 0.2265, 0.4232, 0.9114], ["Nd", 0.1555, 0.0085, 0.6707], ["O", 0.6633, 0.8405, 0.6302], ["O", 0.8879, 0.6698, 0.8931], ["Al", 0.5627, 0.5911, 0.8289], ["O", 0.9908, 0.0162, 0.964], ["O", 0.5875, 0.3336, 0.6914], ["O", 0.7111, 0.0928, 0.7015], ["O", 0.9602, 0.8315, 0.78], ["O", 0.5645, 0.2237, 0.8094], ["O", 0.3276, 0.1669, 0.6341], ["O", 0.975, 0.1337, 0.7137], ["O", 0.8096, 0.416, 0.8523], ["Nd", 0.0343, 0.7407, 0.7364], ["Nd", 0.1659, 0.1784, 0.9259], ["Al", 0.6542, 0.4395, 0.7227], ["O", 0.3355, 0.6052, 0.6929], ["O", 0.7971, 0.1399, 0.9683], ["Nd", 0.3424, 0.5857, 0.8736], ["O", 0.3037, 0.8219, 0.9113], ["Al", 0.7985, 0.9927, 0.7081], ["O", 0.0589, 0.1331, 0.8791], ["O", 0.5644, 0.8409, 0.8657], ["O", 0.1965, 0.3582, 0.8384], ["O", 0.4873, 0.5114, 0.9638], ["Al", 0.811, 0.8483, 0.6474], ["Nd", 0.56, 0.3106, 0.8728], ["O", 0.8255, 0.6966, 0.6318], ["Nd", 0.2235, 0.9079, 0.8683], ["Al", 0.9356, 0.5921, 0.864], ["O", 0.5647, 0.332, 0.7529], ["Al", 0.6105, 0.3829, 0.7889], ["O", 0.0976, 0.5944, 0.8756], ["O", 0.139, 0.6036, 0.7382], ["O", 0.9326, 0.1924, 0.9266], ["O", 0.4721, 0.9861, 0.9635], ["O", 0.356, 0.1637, 0.962], ["Nd", 0.6386, 0.6971, 0.7618], ["O", 0.1509, 0.342, 0.633], ["Al", 0.3372, 0.5188, 0.944], ["O", 0.1368, 0.9897, 0.7258], ["Nd", 0.7977, 0.2481, 0.8169], ["O", 0.1783, 0.8461, 0.9639], ["Nd", 0.2681, 0.4138, 0.7878], ["O", 0.6787, 0.315, 0.9642], ["O", 0.5001, 0.0102, 0.7657], ["O", 0.5398, 0.3861, 0.9175], ["Nd", 0.2891, 0.7665, 0.6638], ["O", 0.784, 0.9096, 0.9127], ["Al", 0.2774, 0.5679, 0.729], ["O", 0.6884, 0.3548, 0.6318], ["O", 0.6614, 0.9572, 0.8036], ["O", 0.0632, 0.0443, 0.8245], ["O", 0.9862, 0.464, 0.9655], ["O", 0.1615, 0.8362, 0.631], ["Nd", 0.9336, 0.3336, 0.727], ["O", 0.4783, 0.9691, 0.631], ["Al", 0.8815, 0.7004, 0.8081], ["Nd", 0.8609, 0.5464, 0.667], ["O", 0.9785, 0.9884, 0.6318], ["O", 0.6858, 0.8549, 0.9638], ["O", 0.1823, 0.3769, 0.7363], ["O", 0.5067, 0.4627, 0.7997], ["O", 0.4449, 0.6615, 0.8211], ["Al", 0.4287, 0.0383, 0.7988], ["O", 0.4724, 0.6521, 0.9174], ["O", 0.7906, 0.5278, 0.7905], ["O", 0.4055, 0.9266, 0.829], ["O", 0.1842, 0.9768, 0.9135], ["O", 0.3687, 0.9867, 0.6869], ["Nd", 0.6875, 0.6426, 0.9256], ["O", 0.07, 0.7473, 0.6852], ["O", 0.4034, 0.6183, 0.7578], ["O", 0.8412, 0.5133, 0.7205], ["O", 0.3211, 0.1614, 0.8573], ["Al", 0.1731, 0.1864, 0.8486], ["Nd", 0.3912, 0.1005, 0.7313], ["Al", 0.1401, 0.1806, 0.7297], ["O", 0.9999, 0.726, 0.8365], ["Al", 0.9935, 0.3407, 0.6456], ["O", 0.1469, 0.1708, 0.769], ["Nd", 0.5437, 0.8947, 0.92], ["Al", 0.1041, 0.012, 0.789], ["O", 0.819, 0.8732, 0.6842], ["Nd", 0.6134, 0.152, 0.6646], ["Al", 0.3168, 0.9677, 0.9374]]}, "structure_after_r2scan": {"lattice_angstrom": [[9.228, 5.328, 0.0], [-9.228, 5.328, 0.0], [0.0, 0.0, 45.978]], "sites_fractional": [["Si", 0.0001, 0.503, 0.595], ["Si", 0.1673, 0.8397, 0.5969], ["Si", 0.9982, 0.0012, 0.5969], ["Si", 0.1623, 0.3331, 0.5977], ["Si", 0.3329, 0.6663, 0.5876], ["Si", 0.3334, 0.1687, 0.5996], ["Si", 0.5013, 0.5022, 0.5981], ["Si", 0.665, 0.8338, 0.5957], ["Si", 0.4929, 0.9957, 0.5972], ["Si", 0.6691, 0.3376, 0.5977], ["Si", 0.8317, 0.6728, 0.5968], ["Si", 0.8296, 0.1665, 0.5961], ["C", 0.1669, 0.6705, 0.5823], ["C", 0.3325, 0.0031, 0.5829], ["C", 0.1661, 0.1687, 0.5843], ["C", 0.3311, 0.4978, 0.5831], ["C", 0.4993, 0.8338, 0.5817], ["C", 0.5001, 0.3349, 0.5841], ["C", 0.6647, 0.6675, 0.5823], ["C", 0.8323, 0.0016, 0.5824], ["C", 0.6623, 0.1653, 0.5835], ["C", 0.8344, 0.5058, 0.5831], ["C", 0.9997, 0.8358, 0.5827], ["C", 0.9982, 0.3345, 0.5822], ["Si", 0.1663, 0.6676, 0.5404], ["Si", 0.3333, 0.0017, 0.542], ["Si", 0.1663, 0.1666, 0.5424], ["Si", 0.3329, 0.4984, 0.5408], ["Si", 0.5007, 0.8341, 0.5403], ["Si", 0.5002, 0.3332, 0.5425], ["Si", 0.6668, 0.6663, 0.5416], ["Si", 0.8337, 0.0003, 0.5415], ["Si", 0.6651, 0.1664, 0.5421], ["Si", 0.8328, 0.5009, 0.5417], ["Si", 1.0, 0.8342, 0.5417], ["Si", 0.9992, 0.3325, 0.5414], ["C", 0.1667, 0.5, 0.5277], ["C", 0.3333, 0.8333, 0.5277], ["C", 0.1667, 1.0, 0.5277], ["C", 0.3333, 0.3333, 0.5277], ["C", 0.5, 0.6667, 0.5277], ["C", 0.5, 0.1667, 0.5277], ["C", 0.6667, 0.5, 0.5277], ["C", 0.8333, 0.8333, 0.5277], ["C", 0.6667, 1.0, 0.5277], ["C", 0.8333, 0.3333, 0.5277], ["C", 0.0, 0.6667, 0.5277], ["C", 0.0, 0.1667, 0.5277], ["Si", 0.1667, 0.5, 0.4865], ["Si", 0.3333, 0.8333, 0.4865], ["Si", 0.1667, 1.0, 0.4865], ["Si", 0.3333, 0.3333, 0.4865], ["Si", 0.5, 0.6667, 0.4865], ["Si", 0.5, 0.1667, 0.4865], ["Si", 0.6667, 0.5, 0.4865], ["Si", 0.8333, 0.8333, 0.4865], ["Si", 0.6667, 1.0, 0.4865], ["Si", 0.8333, 0.3333, 0.4865], ["Si", 0.0, 0.6667, 0.4865], ["Si", 0.0, 0.1667, 0.4865], ["C", 0.1667, 0.6667, 0.4728], ["C", 0.3333, 0.0, 0.4728], ["C", 0.1667, 0.1667, 0.4728], ["C", 0.3333, 0.5, 0.4728], ["C", 0.5, 0.8333, 0.4728], ["C", 0.5, 0.3333, 0.4728], ["C", 0.6667, 0.6667, 0.4728], ["C", 0.8333, 0.0, 0.4728], ["C", 0.6667, 0.1667, 0.4728], ["C", 0.8333, 0.5, 0.4728], ["C", 0.0, 0.8333, 0.4728], ["C", 0.0, 0.3333, 0.4728], ["Si", 0.1667, 0.6667, 0.4317], ["Si", 0.3333, 0.0, 0.4317], ["Si", 0.1667, 0.1667, 0.4317], ["Si", 0.3333, 0.5, 0.4317], ["Si", 0.5, 0.8333, 0.4317], ["Si", 0.5, 0.3333, 0.4317], ["Si", 0.6667, 0.6667, 0.4317], ["Si", 0.8333, 0.0, 0.4317], ["Si", 0.6667, 0.1667, 0.4317], ["Si", 0.8333, 0.5, 0.4317], ["Si", 0.0, 0.8333, 0.4317], ["Si", 0.0, 0.3333, 0.4317], ["C", 1.0, 0.5, 0.4182], ["C", 0.1667, 0.8333, 0.4182], ["C", 0.0, 0.0, 0.4182], ["C", 0.1667, 0.3333, 0.4182], ["C", 0.3333, 0.6667, 0.4182], ["C", 0.3333, 0.1667, 0.4182], ["C", 0.5, 0.5, 0.4182], ["C", 0.6667, 0.8333, 0.4182], ["C", 0.5, 1.0, 0.4182], ["C", 0.6667, 0.3333, 0.4182], ["C", 0.8333, 0.6667, 0.4182], ["C", 0.8333, 0.1667, 0.4182], ["Si", 1.0, 0.5, 0.377], ["Si", 0.1667, 0.8333, 0.377], ["Si", 0.0, 0.0, 0.377], ["Si", 0.1667, 0.3333, 0.377], ["Si", 0.3333, 0.6667, 0.377], ["Si", 0.3333, 0.1667, 0.377], ["Si", 0.5, 0.5, 0.377], ["Si", 0.6667, 0.8333, 0.377], ["Si", 0.5, 1.0, 0.377], ["Si", 0.6667, 0.3333, 0.377], ["Si", 0.8333, 0.6667, 0.377], ["Si", 0.8333, 0.1667, 0.377], ["C", 0.1667, 0.6667, 0.3633], ["C", 0.3333, 0.0, 0.3633], ["C", 0.1667, 0.1667, 0.3633], ["C", 0.3333, 0.5, 0.3633], ["C", 0.5, 0.8333, 0.3633], ["C", 0.5, 0.3333, 0.3633], ["C", 0.6667, 0.6667, 0.3633], ["C", 0.8333, 0.0, 0.3633], ["C", 0.6667, 0.1667, 0.3633], ["C", 0.8333, 0.5, 0.3633], ["C", 0.0, 0.8333, 0.3633], ["C", 0.0, 0.3333, 0.3633], ["H", 0.1667, 0.6667, 0.34], ["H", 0.3333, 0.0, 0.34], ["H", 0.1667, 0.1667, 0.34], ["H", 0.3333, 0.5, 0.34], ["H", 0.5, 0.8333, 0.34], ["H", 0.5, 0.3333, 0.34], ["H", 0.6667, 0.6667, 0.34], ["H", 0.8333, 0.0, 0.34], ["H", 0.6667, 0.1667, 0.34], ["H", 0.8333, 0.5, 0.34], ["H", 0.0, 0.8333, 0.34], ["H", 0.0, 0.3333, 0.34], ["Si", 1.0, 0.4931, 0.001], ["Si", 0.1686, 0.8339, 0.9991], ["Si", 0.0006, 0.0007, 0.9996], ["Si", 0.1733, 0.3344, 0.9998], ["Si", 0.3315, 0.6629, 0.9989], ["Si", 0.3383, 0.1655, 0.9987], ["Si", 0.4997, 0.5017, 0.9992], ["Si", 0.6685, 0.8337, 0.9994], ["Si", 0.4949, 0.9941, 0.9986], ["Si", 0.6691, 0.3302, 0.0001], ["Si", 0.8376, 0.6643, 0.9981], ["Si", 0.8272, 0.1599, 0.0031], ["C", 0.1658, 0.6649, 0.0128], ["C", 0.3335, 0.9992, 0.0134], ["C", 0.1705, 0.1653, 0.0124], ["C", 0.3348, 0.5005, 0.0143], ["C", 0.4996, 0.8306, 0.0125], ["C", 0.5019, 0.334, 0.0123], ["C", 0.6698, 0.6664, 0.0121], ["C", 0.8338, 0.997, 0.0145], ["C", 0.6616, 0.1618, 0.0143], ["C", 0.8346, 0.4976, 0.0134], ["C", 0.0012, 0.8333, 0.0124], ["C", 0.0009, 0.3274, 0.0139], ["Si", 0.1665, 0.6665, 0.0543], ["Si", 0.3334, 0.0001, 0.0544], ["Si", 0.1677, 0.1663, 0.0542], ["Si", 0.3337, 0.5004, 0.0548], ["Si", 0.4998, 0.8327, 0.0541], ["Si", 0.5, 0.3334, 0.0541], ["Si", 0.6673, 0.6666, 0.054], ["Si", 0.8333, 0.9989, 0.0552], ["Si", 0.6648, 0.1654, 0.055], ["Si", 0.8333, 0.4998, 0.0545], ["Si", 0.0001, 0.8333, 0.0541], ["Si", 0.0006, 0.3324, 0.0549], ["C", 0.1667, 0.5, 0.0683], ["C", 0.3333, 0.8333, 0.0683], ["C", 0.1667, 1.0, 0.0683], ["C", 0.3333, 0.3333, 0.0683], ["C", 0.5, 0.6667, 0.0683], ["C", 0.5, 0.1667, 0.0683], ["C", 0.6667, 0.5, 0.0683], ["C", 0.8333, 0.8333, 0.0683], ["C", 0.6667, 1.0, 0.0683], ["C", 0.8333, 0.3333, 0.0683], ["C", 0.0, 0.6667, 0.0683], ["C", 0.0, 0.1667, 0.0683], ["Si", 0.1667, 0.5, 0.1095], ["Si", 0.3333, 0.8333, 0.1095], ["Si", 0.1667, 1.0, 0.1095], ["Si", 0.3333, 0.3333, 0.1095], ["Si", 0.5, 0.6667, 0.1095], ["Si", 0.5, 0.1667, 0.1095], ["Si", 0.6667, 0.5, 0.1095], ["Si", 0.8333, 0.8333, 0.1095], ["Si", 0.6667, 1.0, 0.1095], ["Si", 0.8333, 0.3333, 0.1095], ["Si", 0.0, 0.6667, 0.1095], ["Si", 0.0, 0.1667, 0.1095], ["C", 0.1667, 0.6667, 0.1232], ["C", 0.3333, 0.0, 0.1232], ["C", 0.1667, 0.1667, 0.1232], ["C", 0.3333, 0.5, 0.1232], ["C", 0.5, 0.8333, 0.1232], ["C", 0.5, 0.3333, 0.1232], ["C", 0.6667, 0.6667, 0.1232], ["C", 0.8333, 0.0, 0.1232], ["C", 0.6667, 0.1667, 0.1232], ["C", 0.8333, 0.5, 0.1232], ["C", 0.0, 0.8333, 0.1232], ["C", 0.0, 0.3333, 0.1232], ["Si", 0.1667, 0.6667, 0.1643], ["Si", 0.3333, 0.0, 0.1643], ["Si", 0.1667, 0.1667, 0.1643], ["Si", 0.3333, 0.5, 0.1643], ["Si", 0.5, 0.8333, 0.1643], ["Si", 0.5, 0.3333, 0.1643], ["Si", 0.6667, 0.6667, 0.1643], ["Si", 0.8333, 0.0, 0.1643], ["Si", 0.6667, 0.1667, 0.1643], ["Si", 0.8333, 0.5, 0.1643], ["Si", 0.0, 0.8333, 0.1643], ["Si", 0.0, 0.3333, 0.1643], ["C", 1.0, 0.5, 0.1779], ["C", 0.1667, 0.8333, 0.1779], ["C", 0.0, 0.0, 0.1779], ["C", 0.1667, 0.3333, 0.1779], ["C", 0.3333, 0.6667, 0.1779], ["C", 0.3333, 0.1667, 0.1779], ["C", 0.5, 0.5, 0.1779], ["C", 0.6667, 0.8333, 0.1779], ["C", 0.5, 1.0, 0.1779], ["C", 0.6667, 0.3333, 0.1779], ["C", 0.8333, 0.6667, 0.1779], ["C", 0.8333, 0.1667, 0.1779], ["Si", 1.0, 0.5, 0.219], ["Si", 0.1667, 0.8333, 0.219], ["Si", 0.0, 0.0, 0.219], ["Si", 0.1667, 0.3333, 0.219], ["Si", 0.3333, 0.6667, 0.219], ["Si", 0.3333, 0.1667, 0.219], ["Si", 0.5, 0.5, 0.219], ["Si", 0.6667, 0.8333, 0.219], ["Si", 0.5, 1.0, 0.219], ["Si", 0.6667, 0.3333, 0.219], ["Si", 0.8333, 0.6667, 0.219], ["Si", 0.8333, 0.1667, 0.219], ["C", 0.1667, 0.6667, 0.2328], ["C", 0.3333, 0.0, 0.2328], ["C", 0.1667, 0.1667, 0.2328], ["C", 0.3333, 0.5, 0.2328], ["C", 0.5, 0.8333, 0.2328], ["C", 0.5, 0.3333, 0.2328], ["C", 0.6667, 0.6667, 0.2328], ["C", 0.8333, 0.0, 0.2328], ["C", 0.6667, 0.1667, 0.2328], ["C", 0.8333, 0.5, 0.2328], ["C", 0.0, 0.8333, 0.2328], ["C", 0.0, 0.3333, 0.2328], ["H", 0.1667, 0.6667, 0.256], ["H", 0.3333, 0.0, 0.256], ["H", 0.1667, 0.1667, 0.256], ["H", 0.3333, 0.5, 0.256], ["H", 0.5, 0.8333, 0.256], ["H", 0.5, 0.3333, 0.256], ["H", 0.6667, 0.6667, 0.256], ["H", 0.8333, 0.0, 0.256], ["H", 0.6667, 0.1667, 0.256], ["H", 0.8333, 0.5, 0.256], ["H", 0.0, 0.8333, 0.256], ["H", 0.0, 0.3333, 0.256], ["O", 0.8384, 0.1816, 0.6317], ["O", 0.2719, 0.0102, 0.783], ["O", 0.7399, 0.7311, 0.8205], ["O", 0.0138, 0.5054, 0.6306], ["O", 0.8785, 0.3938, 0.9146], ["O", 0.1987, 0.3486, 0.9645], ["Nd", 0.4245, 0.4435, 0.6788], ["Al", 0.5285, 0.2539, 0.9404], ["O", 0.2799, 0.2289, 0.7021], ["O", 0.5294, 0.5104, 0.8611], ["O", 0.9306, 0.3688, 0.6784], ["O", 0.8488, 0.6602, 0.9626], ["Al", 0.8868, 0.3042, 0.9451], ["O", 0.7145, 0.916, 0.7443], ["O", 0.3249, 0.6507, 0.9634], ["O", 0.599, 0.566, 0.719], ["O", 0.4849, 0.1122, 0.915], ["Al", 0.8443, 0.0119, 0.9453], ["O", 0.8162, 0.2071, 0.7691], ["Nd", 0.8343, 0.9373, 0.8614], ["Nd", 0.0437, 0.649, 0.929], ["O", 0.8271, 0.1399, 0.8544], ["O", 0.4936, 0.5092, 0.6327], ["Al", 0.5188, 0.8536, 0.8299], ["Nd", 0.9969, 0.3225, 0.8826], ["Al", 0.6742, 0.0243, 0.7675], ["O", 0.2339, 0.4158, 0.9103], ["Nd", 0.1615, 0.0079, 0.6709], ["O", 0.6671, 0.8383, 0.6307], ["O", 0.8852, 0.659, 0.895], ["Al", 0.5635, 0.5929, 0.8276], ["O", 0.9932, 0.0156, 0.9637], ["O", 0.5948, 0.3401, 0.6894], ["O", 0.7108, 0.0941, 0.7028], ["O", 0.9673, 0.8244, 0.7796], ["O", 0.5605, 0.2223, 0.8096], ["O", 0.3268, 0.1632, 0.6348], ["O", 0.9725, 0.1331, 0.7154], ["O", 0.8051, 0.4094, 0.8532], ["Nd", 0.0316, 0.736, 0.7356], ["Nd", 0.1641, 0.1729, 0.926], ["Al", 0.6526, 0.4359, 0.7219], ["O", 0.3332, 0.6026, 0.6929], ["O", 0.8054, 0.1437, 0.9673], ["Nd", 0.352, 0.5844, 0.8734], ["O", 0.302, 0.8178, 0.911], ["Al", 0.797, 0.9924, 0.7091], ["O", 0.0607, 0.1269, 0.8791], ["O", 0.5626, 0.8413, 0.8667], ["O", 0.1975, 0.3538, 0.8383], ["O", 0.4915, 0.5108, 0.9637], ["Al", 0.8138, 0.8458, 0.6483], ["Nd", 0.5569, 0.3117, 0.8723], ["O", 0.8272, 0.6918, 0.6331], ["Nd", 0.221, 0.9031, 0.8682], ["Al", 0.9344, 0.5841, 0.8653], ["O", 0.5642, 0.3264, 0.7521], ["Al", 0.6081, 0.3804, 0.7882], ["O", 0.1007, 0.5892, 0.8756], ["O", 0.1326, 0.5969, 0.7379], ["O", 0.9442, 0.1883, 0.9258], ["O", 0.4727, 0.982, 0.963], ["O", 0.3553, 0.1643, 0.9615], ["Nd", 0.6284, 0.6891, 0.7604], ["O", 0.1491, 0.3408, 0.6335], ["Al", 0.3402, 0.514, 0.9435], ["O", 0.1367, 0.9878, 0.7257], ["Nd", 0.7888, 0.2451, 0.8173], ["O", 0.1792, 0.8421, 0.9636], ["Nd", 0.2656, 0.4085, 0.7879], ["O", 0.6738, 0.3174, 0.9645], ["O", 0.5041, 0.0131, 0.7652], ["O", 0.548, 0.3905, 0.9168], ["Nd", 0.2894, 0.7733, 0.6665], ["O", 0.7808, 0.905, 0.9122], ["Al", 0.2731, 0.5638, 0.7292], ["O", 0.6916, 0.3506, 0.6326], ["O", 0.6578, 0.9706, 0.8054], ["O", 0.0658, 0.0358, 0.8245], ["O", 0.9932, 0.4675, 0.9655], ["O", 0.1677, 0.8348, 0.6319], ["Nd", 0.9362, 0.3322, 0.7271], ["O", 0.4803, 0.966, 0.632], ["Al", 0.8817, 0.6994, 0.8087], ["Nd", 0.8605, 0.5383, 0.6673], ["O", 0.9823, 0.9856, 0.6329], ["O", 0.6863, 0.8549, 0.9635], ["O", 0.178, 0.3735, 0.7369], ["O", 0.5059, 0.4659, 0.7977], ["O", 0.4446, 0.663, 0.8219], ["Al", 0.4297, 0.035, 0.7987], ["O", 0.4745, 0.6474, 0.9172], ["O", 0.7867, 0.524, 0.792], ["O", 0.3981, 0.9231, 0.8296], ["O", 0.1839, 0.9737, 0.9132], ["O", 0.374, 0.9905, 0.6881], ["Nd", 0.6908, 0.6421, 0.9264], ["O", 0.0737, 0.7471, 0.6853], ["O", 0.3965, 0.615, 0.7584], ["O", 0.8402, 0.515, 0.7204], ["O", 0.3219, 0.1551, 0.8577], ["Al", 0.1744, 0.1802, 0.8484], ["Nd", 0.3867, 0.0964, 0.7329], ["Al", 0.1402, 0.1775, 0.7298], ["O", 0.995, 0.723, 0.8385], ["Al", 0.9907, 0.3379, 0.646], ["O", 0.1553, 0.1711, 0.7693], ["Nd", 0.5384, 0.8833, 0.9215], ["Al", 0.1072, 0.0073, 0.7886], ["O", 0.8177, 0.8731, 0.6851], ["Nd", 0.6139, 0.1513, 0.6652], ["Al", 0.317, 0.9654, 0.9366]]}, "definitions": "The barrier for holes is the channel's valence edge less the insulator's, and that for electrons is the insulator's conduction edge less the channel's. By our own rule, the glass's valence edge passes over one filled level for every 20 anions, which in oxides usually puts it 0.2 to 0.7 eV under the highest, and with nitrogen can put it further. Its conduction edge passes over up to as many empty levels that are spread over fewer than ten atoms.", "run_times": ["r²SCAN and HSE06 on the channel's crystal in our DFT code (8 atoms): 8 s on 16 vCPUs (Intel Xeon).", "melt, quench and vibrations of the glass with PET-MAD, 6 runs (105 atoms): 1,451 to 5,442 s each on 4 vCPUs (AMD EPYC, Intel Xeon).", "r²SCAN relaxation of the glass in our DFT code, 6 runs (105 atoms): 212 to 627 s each on 16 vCPUs (AMD EPYC, Intel Xeon).", "levels of the glass in our DFT code, once with HSE06 and twice with dielectric-dependent PBE0, 6 runs (105 atoms): 181 to 451 s each on 16 vCPUs (AMD EPYC).", "melt and quench of the insulator on the channel with PET-MAD, 10 runs (280 atoms): 834 to 1,718 s each on 16 vCPUs (AMD EPYC).", "r²SCAN relaxation of the stack in our DFT code, 10 runs (376 atoms): 220 to 692 s each on 16 vCPUs (AMD EPYC, Intel Xeon)."]}